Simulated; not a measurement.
{"formula": "Na2BaWF8", "space_group": "P-1", "property": "refractive index and optical absorption", "method": {"name": "r²SCAN+U by independent particles, moved to HSE06's gap, without excitons, local fields, phonons or spin–orbit coupling", "program": "dft", "known_error": "We have no test on magnets, and in our tests on 54 other crystals with direct gaps over 1.2 eV, it missed the refractive index measured below the gap by 3% on average."}, "notes": ["In a magnet one shift for all transitions is crude, and those within an ion's own shell, which colour many such crystals, are missing. If p, d or f levels of W form a band edge, spin–orbit coupling mixes them, which can brighten a weak or forbidden transition, though not one that parity forbids, and can shrink the spread between polarisations.", "Spin–orbit coupling, which is left out, may change the gap and this spectrum.", "The onsets share the error of HSE06's gap. In our one test on a magnet of a 4d or 5d metal HSE06's gap was about 2 eV wider than the measured one, and in 44 magnetic insulators of 3d metals it missed by 0.7 eV on average.", "The remaining notes are on the crystal's structure and ground state.", "The gap in r²SCAN+U may be too narrow, but a U on Mo or W can also open a gap in a crystal that is really a metal.", "The magnetic orders were compared without spin–orbit coupling, which is strong on W, and can change which is lowest.", "r²SCAN+U can choose the wrong magnetic order, or give one to a crystal that really has none."], "values": {"refractive_index_at_long_wavelengths": 1.5, "electronic_permittivity": 2.25, "refractive_index_at_589_nm": 1.52, "refractive_index_at_589_nm_by_polarisation": {"at 44° from b": 1.49, "at 27° from c": 1.52, "at 34° from a": 1.54}, "birefringence_at_long_wavelengths": 0.041, "birefringence_at_589_nm": 0.046, "abbe_number": null, "onset_of_direct_absorption_at_1_per_μm_eV": 3.57, "onset_above_band_gap_eV": 1.24, "onset_of_direct_absorption_at_10_per_μm_eV": 6.36, "direct_absorption_at_589_nm_per_μm": 0, "efficiency_of_an_ideal_solar_cell_0.5_μm_thick_by_direct_absorption_percent": 0.5}, "structure": {"cell": {"a": 4.44, "b": 5.579, "c": 7.787, "alpha": 83.43, "beta": 85.78, "gamma": 86.17}, "sites": [["Na", "2i", 0.4519, 0.4607, 0.2322], ["Ba", "1a", 0, 0, 0], ["W", "1b", 0, 0, 0.5], ["F", "2i", 0.1096, 0.7668, 0.7124], ["F", "2i", 0.1745, 0.8011, 0.32], ["F", "2i", 0.3346, 0.2117, 0.4781], ["F", "2i", 0.4587, 0.259, 0.9957]], "relaxed_in": "r²SCAN+U (U = 3 eV on W)", "starting_structure": "a calculated one from the Alexandria database"}, "ground_state": {"method": "r²SCAN+U", "program": "dft", "energy_above_hull_meV_per_atom": 69, "magnetic_order": "antiferromagnetic"}, "notes_on_the_results": {"notes": ["Every transition is moved down by 0.23 eV, which makes the least direct gap 2.33 eV, as in HSE06. That is also its band gap.", "The transition across r²SCAN+U's least direct gap is forbidden or nearly so: its Kane energy 2|p|²/m is under 0.01 eV. No transition at that point up to 3.0 eV higher has a mean Kane energy of 1 eV.", "Direct absorption that is under 1 per μm, but can still matter in a thick piece, begins at the least direct gap of 2.33 eV.", "Some polarisation reaches 1 per μm at 3.31 eV, and each has done so by 5.93 eV. But they don't all reach it at once until 6.11 eV.", "Up to 9 eV, the mean ε₂, smoothed by 0.1 eV, has peaks of 0.83 at 6.9 eV, 1.1 at 7.9 eV and 1.3 at 8.6 eV.", "The mean index rises by 0.0100 from 656 to 486 nm, for an Abbe number of 51.8, which doesn't count, since the crystal absorbs at or near those wavelengths.", "Sunlight (AM1.5G) offers 8.5 mA/cm² above the band gap of 2.33 eV, of which a film 500 nm thick on a mirror, with no reflection at its front, absorbs 0.3. With only the radiative loss of a perfect absorber with that gap, a film's efficiency would be 0.5%."]}, "run_times": {"this_property": ["HSE06 single point with band energies, 2 runs (24 atoms, 24 k-points, bands at 4 k-points, spin-polarised): 72 s to 6.3 min each on 16 vCPUs (Intel Xeon).", "PBEsol+U single point, 2 runs (24 atoms, 12 k-points, spin-polarised): 9 to 10 s each on 4 vCPUs (Intel Xeon).", "PBEsol+U search for the lowest filling of the orbitals (24 atoms, 12 k-points, spin-polarised, light settings): 79 s on 4 vCPUs (Intel Xeon).", "r²SCAN+U single point with independent-particle optics (24 atoms, 112 k-points, 56-point k-mesh for the optics, 197 bands, k·p interpolation between the k-points, spin-polarised): 1.8 min on 16 vCPUs (Intel Xeon).", "r²SCAN+U single point with independent-particle optics (24 atoms, 112 k-points, 1 k-point for the optics, 60 empty bands, spin-polarised): 37 s on 16 vCPUs (AMD EPYC).", "Together these used 2.7 vCPU-hours."]}}